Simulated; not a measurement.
{"formula": "ZrSn2", "space_group": "Fddd", "property": "Raman spectrum", "method": {"name": "harmonic modes at Γ, from force constants by perturbation theory in r²SCAN", "program": "The DFT code, with our own scripts for the modes and their symmetries", "known_error": "In our tests on 8 metals, half of 23 measured Raman lines were met within 2.1%, but three were 13 to 15% off."}, "notes": ["The lines' areas aren't calculated.", "The k-points can move a metal's low modes far: in our tests a denser mesh raised one by half in one metal, and made a large imaginary one real in another.", "The values leave out spin–orbit coupling."], "caution": "Some of these results are doubtful; see the notes after them.", "structure": {"origin_choice": 2, "cell": {"a": 5.692, "b": 9.658, "c": 9.952}, "sites": [["Zr", "8a", 0.125, 0.125, 0.125], ["Sn", "16f", 0.125, 0.456, 0.125]], "relaxed_in": "r²SCAN", "starting_structure": "a calculated one from the Materials Project"}, "values": {"lines_allowed_by_symmetry": 9, "strongest_line_cm-1": null, "strongest_line_percent_of_area": null, "strongest_line_efficiency_1e-9_per_cm_per_sr": null, "total_efficiency_1e-9_per_cm_per_sr": null, "lines": [{"frequency_cm-1": 89, "symmetry": "B2g", "kinetic_energy_and_motion": "Sn 78%, Zr 22%"}, {"frequency_cm-1": 95, "symmetry": "B1g", "kinetic_energy_and_motion": "Sn 62%, Zr 38%"}, {"frequency_cm-1": 100, "symmetry": "B3g", "kinetic_energy_and_motion": "Sn 94%"}, {"frequency_cm-1": 110, "symmetry": "Ag", "kinetic_energy_and_motion": "Sn 100%"}, {"frequency_cm-1": 129, "symmetry": "B3g", "kinetic_energy_and_motion": "Sn 54%, Zr 46%"}, {"frequency_cm-1": 136, "symmetry": "B2g", "kinetic_energy_and_motion": "Zr 78%, Sn 22%"}, {"frequency_cm-1": 161, "symmetry": "B1g", "kinetic_energy_and_motion": "Sn 89%"}, {"frequency_cm-1": 191, "symmetry": "B3g", "kinetic_energy_and_motion": "Sn 52%, Zr 48%"}, {"frequency_cm-1": 215, "symmetry": "B1g", "kinetic_energy_and_motion": "Zr 51%, Sn 49%"}], "optical_modes_by_where_symmetry_allows_them": {"Raman": "Ag + 3B1g + 2B2g + 3B3g", "infrared": "2B1u + B2u + 2B3u", "neither Raman nor infrared": "Au"}}, "ground_state": {"method": "r²SCAN", "program": "dft", "energy_above_hull_meV_per_atom": 0, "magnetic_order": "none"}, "notes_on_the_results": {"notes": ["In r²SCAN the crystal has no gap, so any laser would be in resonance.", "A separate calculation of its harmonic spectrum, by frozen waves, found no imaginary mode at its own wavevectors.", "The remaining notes are on the crystal's structure and ground state.", "Learned potentials relaxed some other structures of this formula and put them higher, and DFT didn't calculate them, so one may still be lower."]}, "run_times": {"this_property": ["r²SCAN DFPT Γ-point phonons with their ground state (6 atoms, 9×9×9 k-mesh): 6.3 min on 16 vCPUs (AMD EPYC)."]}}